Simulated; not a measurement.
{"material": "NbS on Si(111)", "family": "metallic compounds on silicon and germanium", "design": {"semiconductor": "Si", "face": "(111)", "contact": "NbS"}, "name": "NbS on Si(111)", "semiconductor": "Si", "semiconductor_face": "(111)", "contact": "NbS", "contact_structure": "relaxed from COD 1539266", "contact_space_group": "P6_3/mmc", "spin": "none, so any magnetic order is left out", "terminating_element": null, "segregated_element": null, "method": "Periodic cells of alternating semiconductor and contact, each with two interfaces and its own orientation of the contact, which takes the strain. The learned potential PET-MAD chose each cell's endings and arrangement. Our DFT code then relaxed all but the semiconductor's middle in r²SCAN (PAW, 480 eV). A barrier joins r²SCAN's Fermi level to the bulk's HSE06 band edges through the electrostatic potential in that middle, with spin–orbit coupling in the valence edge. It and the interface energy are means of the cell's two interfaces. The interface energy is against the bulk semiconductor and the strained contact, whose strain energy is the learned potential's, at the chemical potentials given, which are in the middle of any range that is left free, and against the pure element for any added atoms. That with no reservoir has each cell at the potentials that favour it least, of those that the two crystals allow. A relaxation has settled once its forces are under 0.12 eV/Å and the next step promises under 0.03 eV, or once they are under 0.35 eV/Å and two steps have gained under 0.03 eV.", "check_against_measurements": {"summary": "This method failed its comparison with measurements on such contacts. Against published barriers of 12 compound contacts on Si and Ge, half of them sputtered nitrides and most with one reading, it was 0.30 eV off (root mean square). The difference between two contacts was 0.36 eV off, which is worse than the 0.26 eV of predicting none, and had the right sign in only 7 of 18 pairs that differ by 0.2 eV or more. Three of the nitrides, including the worst miss, had an amorphous layer at the interface, which the calculation lacks, but it fails without them too. SiGe and interface energies are unchecked. So these values are this method's, and aren't known to be a real contact's.", "properties": {}}, "notes": ["with one cell, the barrier is that of the arrangement found, and another search could give a different one", "every interface is clean and at 0 K; the search lets the outer 3 to 4 Å of each crystal mix, which for a reactive metal can take up most or all of the contact, as that may be only 11 Å thick", "the search is short and can miss the lowest arrangement, and the barriers have no image lowering or band bending", "the k-mesh is shifted to leave out the zone's centre, so states at a band's very edge aren't sampled; a negative barrier means that the Fermi level lies in the band, and its size is rough", "VASP supplied the band edges' small steps from the k-mesh to the true extrema, and the spin–orbit shift"], "caution": "Some of these results are doubtful; see the notes after them.", "electron_barrier_eV": 0.11, "hole_barrier_eV": 1.01, "hse06_band_gap_eV": 1.12, "interface_energy_J_per_m2": 0.1, "interface_energy_with_no_reservoir_J_per_m2": 0.99, "values_are": "means over the cells", "cells_without_a_result": 0, "barrier_standard_error_eV": 0.14, "barrier_standard_error_is": "from the 0.14 eV by which such a contact's cells usually scatter", "chemical_potentials_against_the_elements_eV": {"Si": 0.0, "Nb": -1.07, "S": -1.07}, "cells": [{"contact_face": "(0001)", "contact_strains_percent": [1.0, 1.0], "area_angstrom2": 38.4, "formula": "Nb20S24Si48", "electron_barrier_eV": 0.11, "hole_barrier_eV": 1.01, "interface_energy_J_per_m2": 0.1, "k_mesh": [6, 6, 1], "largest_force_eV_per_angstrom": 0.14, "relaxation_settled": true, "thickest_mixed_layer_angstrom": 0.0, "contact_atoms": 44, "contact_atoms_over_3.6_angstrom_from_the_semiconductors": 36, "structure_from_the_learned_potential": {"lattice_angstrom": [[0.0, 6.662, 0.0], [-5.77, -3.331, 0.0], [1.915, 0.062, 43.461]], "species": ["Nb", "Nb", "Nb", "Nb", "S", "S", "S", "S", "Si", "Si", "Si", "Si", "Si", "Si", "Si", "Si", "Si", "Si", "Si", "Si", "Si", "Si", "Si", "Si", "Si", "Si", "Si", "Si", "Si", "Si", "Si", "Si", "Si", "Si", "Si", "Si", "Si", "Si", "Si", "Si", "Si", "Si", "Si", "Si", "Si", "Si", "Si", "Si", "Si", "Si", "Si", "Si", "Si", "Si", "Si", "Si", "S", "S", "S", "S", "Nb", "Nb", "Nb", "Nb", "S", "S", "S", "S", "Nb", "Nb", "Nb", "Nb", "S", "S", "S", "S", "Nb", "Nb", "Nb", "Nb", "S", "S", "S", "S", "Nb", "Nb", "Nb", "Nb", "S", "S", "S", "S"], "cartesian_positions_angstrom": [[-1.216, 4.858, -15.173], [-1.263, 1.757, -15.174], [-3.606, 3.368, -15.115], [-3.626, -0.049, -15.01], [-0.046, 6.649, -13.904], [-5.773, -0.143, -13.604], [-3.033, 1.713, -13.432], [-2.818, -1.628, -13.379], [-5.751, -0.962, -11.456], [-3.731, 2.17, -11.329], [-2.007, 5.508, -11.314], [-5.754, 3.365, -10.916], [-1.885, 3.331, -10.49], [-3.853, 0.004, -10.48], [-5.76, 3.342, -8.411], [-1.91, 3.329, -8.163], [-3.85, 0.001, -8.158], [-1.884, 1.089, -7.462], [-3.87, 4.422, -7.462], [-5.765, 1.158, -7.46], [-1.923, 1.11, -5.104], [-3.846, -2.221, -5.104], [0.0, 4.442, -5.104], [0.0, 2.221, -4.318], [-1.923, -1.11, -4.318], [-3.846, 2.221, -4.318], [0.0, 2.221, -1.963], [-1.923, -1.11, -1.963], [-3.846, 2.221, -1.963], [-3.846, 0.0, -1.178], [0.0, 6.662, -1.178], [-1.923, 3.331, -1.178], [-3.846, 0.0, 1.178], [0.0, 6.662, 1.178], [-1.923, 3.331, 1.178], [-1.923, 1.11, 1.963], [-3.846, -2.221, 1.963], [0.0, 4.442, 1.963], [-1.923, 1.11, 4.318], [-3.846, -2.221, 4.318], [0.0, 4.442, 4.318], [0.0, 2.221, 5.104], [-1.923, -1.11, 5.104], [-3.846, 2.221, 5.104], [-1.892, 5.575, 7.461], [-5.779, -1.152, 7.465], [-3.886, 2.234, 7.462], [-1.937, 3.337, 8.154], [-3.854, -0.01, 8.163], [-5.767, 3.329, 8.412], [-1.941, 3.352, 10.477], [-3.841, -0.025, 10.491], [-5.743, 3.346, 10.909], [-2.015, 1.173, 11.308], [-5.772, 0.996, 11.322], [-3.722, 4.513, 11.466], [-2.842, 1.645, 13.368], [-0.055, 3.505, 13.436], [-3.031, 4.943, 13.623], [-0.053, 0.055, 13.893], [-1.873, 3.108, 15.021], [-4.671, 1.504, 15.102], [-4.924, -1.346, 15.179], [-2.172, 0.208, 15.182], [-1.033, 1.715, 16.951], [-3.902, 0.066, 17.016], [-1.026, 5.03, 16.636], [-3.88, 3.43, 16.628], [-1.835, -0.202, 18.526], [-4.711, -1.856, 18.526], [-2.124, 3.622, 18.393], [-4.98, 1.98, 18.364], [-0.039, 0.012, 20.257], [-2.918, -1.623, 20.301], [-0.044, 3.364, 19.87], [-2.909, 1.701, 19.933], [-2.014, 0.298, 21.807], [-5.065, -1.431, 21.766], [-1.776, 3.178, 21.688], [-4.769, 1.46, 21.637], [-1.029, 1.723, 23.594], [-3.904, 0.037, 23.396], [-0.996, 5.067, 23.355], [-3.888, 3.376, 23.139], [-2.187, -0.029, 25.1], [-4.622, -1.741, 24.994], [-2.244, 3.48, 25.039], [-4.628, 1.848, 24.956], [-0.07, 0.017, 26.58], [-2.967, -1.587, 26.844], [-0.056, 3.396, 26.421], [-2.914, 1.713, 26.771]]}, "structure_relaxed_in_r2scan": {"lattice_angstrom": [[0.0, 6.662, 0.0], [-5.77, -3.331, 0.0], [1.912, -0.055, 43.398]], "species": ["Nb", "Nb", "Nb", "Nb", "S", "S", "S", "S", "Si", "Si", "Si", "Si", "Si", "Si", "Si", "Si", "Si", "Si", "Si", "Si", "Si", "Si", "Si", "Si", "Si", "Si", "Si", "Si", "Si", "Si", "Si", "Si", "Si", "Si", "Si", "Si", "Si", "Si", "Si", "Si", "Si", "Si", "Si", "Si", "Si", "Si", "Si", "Si", "Si", "Si", "Si", "Si", "Si", "Si", "Si", "Si", "S", "S", "S", "S", "Nb", "Nb", "Nb", "Nb", "S", "S", "S", "S", "Nb", "Nb", "Nb", "Nb", "S", "S", "S", "S", "Nb", "Nb", "Nb", "Nb", "S", "S", "S", "S", "Nb", "Nb", "Nb", "Nb", "S", "S", "S", "S"], "cartesian_positions_angstrom": [[-1.214, 4.978, -15.121], [-1.212, 1.779, -15.12], [-3.592, 3.368, -15.055], [-3.605, -0.041, -15.009], [-0.017, 6.681, -13.779], [-5.758, -0.078, -13.571], [-3.003, 1.694, -13.385], [-2.842, -1.622, -13.324], [-5.77, -0.918, -11.442], [-3.74, 2.183, -11.314], [-2.048, 5.528, -11.288], [-5.771, 3.385, -11.079], [-1.903, 3.355, -10.459], [-3.879, 0.03, -10.444], [-5.769, 3.348, -8.462], [-1.915, 3.341, -8.138], [-3.858, 0.008, -8.128], [-1.876, 1.091, -7.467], [-3.892, 4.418, -7.463], [-5.769, 1.182, -7.456], [-1.923, 1.11, -5.104], [-3.846, -2.221, -5.104], [0.0, 4.442, -5.104], [0.0, 2.221, -4.318], [-1.923, -1.11, -4.318], [-3.846, 2.221, -4.318], [0.0, 2.221, -1.963], [-1.923, -1.11, -1.963], [-3.846, 2.221, -1.963], [-3.846, 0.0, -1.178], [0.0, 6.662, -1.178], [-1.923, 3.331, -1.178], [-3.846, 0.0, 1.178], [0.0, 6.662, 1.178], [-1.923, 3.331, 1.178], [-1.923, 1.11, 1.963], [-3.846, -2.221, 1.963], [0.0, 4.442, 1.963], [-1.923, 1.11, 4.318], [-3.846, -2.221, 4.318], [0.0, 4.442, 4.318], [0.0, 2.221, 5.104], [-1.923, -1.11, 5.104], [-3.846, 2.221, 5.104], [-1.862, 5.579, 7.458], [-5.767, -1.176, 7.465], [-3.888, 2.236, 7.464], [-1.921, 3.332, 8.124], [-3.838, -0.02, 8.135], [-5.748, 3.322, 8.467], [-1.917, 3.354, 10.439], [-3.813, -0.023, 10.459], [-5.728, 3.344, 11.079], [-2.003, 1.187, 11.293], [-5.749, 0.975, 11.299], [-3.677, 4.519, 11.446], [-2.827, 1.627, 13.333], [-0.051, 3.41, 13.36], [-3.003, 4.904, 13.592], [-0.028, -0.035, 13.762], [-1.835, 3.084, 15.012], [-4.668, 1.408, 15.037], [-4.958, -1.47, 15.128], [-2.129, 0.125, 15.097], [-1.001, 1.635, 16.891], [-3.86, -0.027, 16.91], [-0.989, 4.951, 16.626], [-3.877, 3.316, 16.596], [-1.825, -0.2, 18.431], [-4.704, -1.885, 18.45], [-2.114, 3.447, 18.402], [-4.938, 1.822, 18.38], [-0.034, -0.04, 20.161], [-2.905, -1.694, 20.193], [-0.042, 3.284, 19.882], [-2.912, 1.619, 19.98], [-1.959, 0.081, 21.741], [-4.984, -1.557, 21.712], [-1.766, 3.213, 21.708], [-4.843, 1.476, 21.671], [-0.985, 1.65, 23.478], [-3.881, -0.042, 23.352], [-0.977, 4.988, 23.385], [-3.849, 3.3, 23.164], [-2.082, -0.007, 25.002], [-4.663, -1.819, 24.962], [-2.16, 3.331, 24.99], [-4.638, 1.72, 24.956], [-0.028, -0.054, 26.562], [-2.92, -1.696, 26.77], [-0.025, 3.302, 26.457], [-2.892, 1.627, 26.765]]}}], "notes_on_the_results": {"notes": ["at electron barriers under 0.11 eV the Fermi level is inside r²SCAN's own conduction band, whose electrons may hold the barrier up", "the search could add or remove atoms at the chemical potentials given, as if from a reservoir, and the interface energy includes what that gained; had the two crystals been their only source, with pure elements left over, the same cells would give 0.99 J/m², or less if those elements reacted in turn"]}, "run_times": ["structure search with the learned potential PET-MAD, 2 runs (92 to 211 atoms): 336 to 618 s each on 16 vCPUs (Intel Xeon).", "r²SCAN relaxation in our DFT code (92 atoms): 169 s on 16 vCPUs (Intel Xeon).", "r²SCAN single point in our DFT code (92 atoms): 548 s on 16 vCPUs (Intel Xeon)."]}